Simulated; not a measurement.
{"material": "amorphous Ti₉₀Zn₁₀ oxide", "family": "optical oxide films and glasses", "design": {"base": "Ti", "second": "Zn", "second_percent": 10, "third": null, "third_percent": 0, "fourth": null, "fourth_percent": 0}, "nominal_atomic_percent": {"O": 65.52, "Ti": 31.03, "Zn": 3.45}, "method": "One cell of this glass, which learned potentials quenched from the melt and DFT then relaxed. One cell's values scatter about the glass's. Springs kept the hot anions from pairing. So fast a quench leaves more disorder than a real glass has, and the composition may really crystallise or unmix. VASP then calculated the cells in r²SCAN+rVV10 at one k-point, without spin. A cell counts as relaxed if no force is over 0.15 eV/Å. A learned potential proposes how the ions follow a strain or a field, and directions in which it slides are pinned. That can leave one cell's modulus a fifth too high. The moduli are Voigt's averages, an upper bound. Neighbours are counted within 1.32 times the cation's usual distance to its three nearest anions, and their means are over the cations. The mean bond length averages each kind of bond's median. The formation energy is from the elements' crystals and molecules, whose runs had their own cutoff and k-meshes, with no correction. The electrons' responses are plain r²SCAN's. The spectrum is of independent electrons on a finer mesh, with the empty bands raised by HSE06's shift. Tauc's line is fitted where α is 30,000 to 200,000 per cm, and no gap is given where it ends well below the cells' lowest transitions. The index is at 633 nm, from ε∞ in a finite field, with that spectrum's dispersion.", "check_against_measurements": {"summary": "Against measurements on dense films and bulk glasses of oxides and oxynitrides, this method's mean error, and its root-mean-square error in a change, were: density 1% low and 5% (45 cases); Young's modulus 18% low and 21% (29 cases); index 1% high and 3% (34 cases); dielectric constant κ 3% low and 37% (76 cases); Tauc gap 13% low and 23% (31 cases, and 1 with no value). Over amorphous materials of all sorts, they were 1% high and 2% for 50 bond lengths, and 1% high and 13% for 53 coordination numbers. No formation energy or thermal conductivity was compared.", "properties": {"density": {"bar": "met", "least_change_taken_as_resolved": "12%"}, "Young's modulus": {"bar": "missed, with an error in a change of 21% (23% among films), against a bar of 11% and 64% for predicting no change", "least_change_taken_as_resolved": "26%"}, "refractive index": {"bar": "missed, with an error in a change of 4.1% among films, against a bar of 3.5% and 19% for predicting no change", "least_change_taken_as_resolved": "7%"}, "dielectric constant κ": {"bar": "missed, with an error in a change of 37% (45% among films), against a bar of 15% and 90% for predicting no change", "least_change_taken_as_resolved": "57%"}, "Tauc gap": {"bar": "missed, with an error in a change of 23%, against a bar of 9% and 39% for predicting no change", "least_change_taken_as_resolved": "26%"}, "mean bond length": {"bar": "missed, with an error in a change of 2.7% among films, against a bar of 2% and 22% for predicting no change", "least_change_taken_as_resolved": "4%"}, "mean coordination number": {"bar": "missed, with an error in a change of 13% (15% among films), against a bar of 10% and 69% for predicting no change", "least_change_taken_as_resolved": "17%"}}}, "atoms_in_the_cell": {"O": 66, "Ti": 31, "Zn": 4}, "density_g_per_cm3": 4.13, "youngs_modulus_gpa": 120.163, "mean_coordination": 5.629, "mean_bond_length_angstrom": 1.946, "formation_energy_ev_per_atom": -3.157, "static_dielectric_constant": 29.298, "refractive_index": 2.408, "tauc_gap_ev": 3.986, "bulk_modulus_gpa": 118.659, "shear_modulus_gpa": 45.133, "electronic_dielectric_constant": 5.449, "hse06_gap_between_levels_at_gamma_ev": 3.962, "failures": [], "structure_from_the_learned_potential": {"cubic_cell_side_angstrom": 10.436, "positions_angstrom": {"O": [[7.877, 8.147, 5.703], [9.699, 3.424, 5.876], [5.806, 6.725, 6.762], [9.006, 7.188, 2.772], [3.069, 0.315, 5.929], [1.488, 3.911, 6.893], [4.961, 3.118, 0.6], [5.55, 7.262, 4.226], [8.42, 9.448, 3.703], [0.755, 0.235, 2.953], [2.293, 8.049, 10.394], [7.622, 4.488, 9.075], [7.913, 2.731, 0.564], [1.056, 1.273, 7.814], [5.097, 5.632, 0.49], [3.54, 6.998, 2.468], [2.889, 8.21, 7.42], [2.492, 2.907, 9.708], [2.565, 5.016, 0.82], [4.343, 1.57, 3.957], [2.242, 4.612, 3.469], [9.624, 0.926, 9.714], [1.787, 2.293, 4.762], [6.867, 0.849, 5.331], [8.352, 9.493, 7.76], [3.862, 3.843, 5.741], [8.324, 2.158, 3.896], [7.356, 9.623, 0.439], [1.61, 0.448, 0.258], [5.009, 4.14, 3.061], [1.152, 6.284, 7.239], [9.778, 0.806, 5.974], [4.699, 8.318, 0.621], [7.202, 7.28, 8.81], [5.787, 9.84, 3.658], [10.182, 8.952, 0.966], [10.124, 3.455, 9.116], [0.092, 5.862, 4.763], [0.62, 9.133, 8.249], [4.736, 0.561, 0.267], [4.353, 4.155, 8.198], [10.233, 3.75, 3.159], [2.821, 2.55, 2.15], [2.926, 5.949, 8.939], [6.205, 1.451, 2.203], [0.992, 9.267, 5.588], [10.322, 6.694, 9.578], [6.507, 7.805, 2.124], [6.951, 3.569, 6.175], [3.298, 10.325, 8.798], [5.864, 9.23, 8.824], [3.431, 10.07, 2.161], [8.65, 0.846, 1.856], [3.16, 6.248, 5.671], [5.093, 1.2, 7.075], [8.435, 1.812, 7.644], [8.898, 5.847, 7.203], [7.82, 5.894, 4.432], [5.382, 9.15, 6.342], [8.155, 6.769, 0.438], [1.302, 8.031, 3.241], [6.638, 1.526, 9.303], [0.262, 2.519, 1.125], [0.229, 5.646, 1.747], [7.883, 4.394, 2.318], [3.668, 8.861, 4.433]], "Ti": [[8.537, 6.061, 9.073], [4.5, 7.53, 5.709], [1.541, 7.397, 8.642], [4.809, 0.212, 5.321], [3.494, 6.7, 0.729], [1.379, 3.998, 1.955], [0.009, 0.245, 1.355], [7.474, 7.684, 3.837], [3.805, 4.144, 9.958], [3.093, 9.803, 0.156], [1.856, 9.49, 3.941], [5.948, 4.331, 1.661], [8.104, 2.21, 5.828], [8.373, 2.834, 9.184], [3.359, 3.244, 4.138], [4.794, 8.451, 2.745], [5.155, 0.425, 8.742], [0.866, 2.133, 9.629], [8.949, 2.788, 2.232], [7.007, 1.01, 0.595], [9.661, 0.192, 7.992], [6.862, 8.396, 7.264], [0.711, 2.219, 6.119], [4.217, 1.411, 2.017], [2.115, 9.801, 7.192], [10.392, 5.142, 6.398], [7.371, 0.472, 3.545], [2.909, 5.07, 7.148], [9.272, 5.439, 3.346], [6.598, 8.091, 0.129], [9.881, 7.184, 1.01]], "Zn": [[5.257, 3.079, 6.887], [7.155, 5.467, 6.195], [1.984, 6.442, 4.028], [9.51, 9.314, 5.348]]}}, "structure_relaxed_by_dft": {"cubic_cell_side_angstrom": 10.404, "positions_angstrom": {"O": [[7.857, 8.106, 5.691], [9.688, 3.408, 5.852], [5.764, 6.694, 6.755], [8.98, 7.164, 2.773], [3.038, 0.296, 5.885], [1.499, 3.885, 6.888], [4.953, 3.122, 0.612], [5.528, 7.249, 4.218], [8.389, 9.41, 3.676], [0.738, 0.253, 2.951], [2.275, 8.032, 10.369], [7.534, 4.476, 9.064], [7.872, 2.726, 0.554], [1.037, 1.272, 7.804], [5.105, 5.632, 0.489], [3.512, 6.974, 2.461], [2.915, 8.18, 7.383], [2.468, 2.92, 9.686], [2.573, 5.007, 0.846], [4.349, 1.579, 3.948], [2.243, 4.606, 3.474], [9.578, 0.935, 9.69], [1.817, 2.292, 4.739], [6.852, 0.836, 5.31], [8.319, 9.448, 7.752], [3.865, 3.849, 5.735], [8.305, 2.162, 3.877], [7.327, 9.578, 0.425], [1.596, 0.46, 0.245], [5.009, 4.13, 3.062], [1.167, 6.257, 7.235], [9.746, 0.79, 5.937], [4.672, 8.316, 0.627], [7.176, 7.233, 8.79], [5.773, 9.812, 3.616], [10.156, 8.934, 0.946], [10.063, 3.482, 9.075], [0.1, 5.849, 4.763], [0.627, 9.088, 8.221], [4.716, 0.577, 0.252], [4.348, 4.141, 8.177], [10.218, 3.733, 3.168], [2.814, 2.552, 2.135], [2.932, 5.924, 8.937], [6.193, 1.462, 2.188], [0.988, 9.211, 5.565], [10.308, 6.673, 9.558], [6.48, 7.752, 2.113], [6.953, 3.556, 6.182], [3.281, 10.296, 8.771], [5.821, 9.18, 8.79], [3.411, 10.053, 2.151], [8.619, 0.846, 1.844], [3.139, 6.231, 5.649], [5.058, 1.191, 7.036], [8.424, 1.799, 7.618], [8.874, 5.81, 7.206], [7.789, 5.86, 4.422], [5.381, 9.128, 6.305], [8.151, 6.731, 0.444], [1.28, 8.025, 3.2], [6.616, 1.509, 9.258], [0.247, 2.519, 1.115], [0.237, 5.614, 1.743], [7.884, 4.391, 2.294], [3.66, 8.843, 4.403]], "Ti": [[8.505, 6.015, 9.081], [4.47, 7.516, 5.711], [1.491, 7.373, 8.643], [4.79, 0.203, 5.276], [3.477, 6.678, 0.712], [1.389, 3.967, 1.962], [0.008, 0.255, 1.339], [7.441, 7.648, 3.83], [3.801, 4.15, 9.924], [3.076, 9.778, 0.166], [1.839, 9.481, 3.923], [5.949, 4.325, 1.649], [8.084, 2.192, 5.796], [8.312, 2.836, 9.144], [3.387, 3.265, 4.124], [4.771, 8.408, 2.735], [5.125, 0.417, 8.697], [0.849, 2.157, 9.576], [8.932, 2.788, 2.213], [6.984, 0.996, 0.58], [9.616, 0.204, 7.964], [6.832, 8.361, 7.26], [0.73, 2.207, 6.082], [4.216, 1.415, 2.005], [2.124, 9.754, 7.172], [10.368, 5.117, 6.396], [7.36, 0.473, 3.516], [2.908, 5.061, 7.135], [9.254, 5.414, 3.349], [6.566, 8.039, 0.136], [9.868, 7.163, 1.047]], "Zn": [[5.249, 3.063, 6.868], [7.136, 5.459, 6.196], [1.98, 6.445, 4.008], [9.479, 9.261, 5.326]]}}, "run_times": ["melt and quench on the learned potential PET-MAD-S 1.6 (with VASP's single points, to correct its pressure), 6 runs (99 to 101 atoms): 4,748 to 8,318 s each on 4 vCPUs (AMD EPYC, Intel Xeon).", "r²SCAN+rVV10 relaxation in VASP, 6 runs (99 to 101 atoms): 800 to 12,471 s each on 16 vCPUs (AMD EPYC, Intel Xeon).", "r²SCAN response to a field in VASP, 4 runs (99 to 101 atoms): 2,004 to 3,606 s each on 16 vCPUs (AMD EPYC).", "r²SCAN+rVV10 force constants in VASP, 4 runs (99 to 101 atoms): 1,151 to 6,440 s each on 16 vCPUs (AMD EPYC, Intel Xeon).", "r²SCAN+rVV10 elastic constants in VASP, 6 runs (99 to 101 atoms): 4,245 to 6,514 s each on 16 vCPUs (AMD EPYC).", "HSE06 levels in VASP, 4 runs (99 to 101 atoms): 277 to 490 s each on 16 vCPUs (AMD EPYC).", "r²SCAN optical spectrum in VASP, 4 runs (99 to 101 atoms): 403 to 1,408 s each on 16 vCPUs (AMD EPYC, Intel Xeon)."]}